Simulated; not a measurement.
{"formula": "NaNO", "space_group": "P2_1/c", "property": "infrared spectrum", "method": {"name": "r²SCAN, from the harmonic vibrations at Γ and the Born charges", "program": "dft", "known_error": "In our tests of r²SCAN on 200 measured infrared and Raman lines of 41 crystals, half of the frequencies were within 1.6% and nine in ten within 7%, soft ones worst, but no intensity was compared with a measurement."}, "notes": ["By symmetry, the optical modes are 18Ag + 18Bg, seen in Raman spectra alone; and 17Au + 16Bu, seen in infrared spectra alone.", "Only a few kinds of bond are examined in naming a mode's motion, so it may also stretch others.", "The lines are at their harmonic, transverse frequencies. Stability away from Γ wasn't calculated. Intensities are areas, averaged over directions and for a mole of the formula as it's written. A relative one has the largest as 100, and is null where symmetry forbids the line. Brackets give the direction of the field that is absorbed. Only the main shares of the kinetic energy are given.", "The remaining notes are on the crystal's structure and ground state.", "The gap in r²SCAN is typically 20 to 30% too narrow, by our tests."], "caution": "Some of these results are doubtful; see the notes after them.", "values": {"infrared_active_lines": 33, "strongest_line_cm-1": 1082, "its_intensity_km_per_mol": 102, "total_intensity_km_per_mol": 763, "highest_polar_longitudinal_frequency_cm-1": 1380, "lines": [{"frequency_cm-1": 83, "symmetry": "Ag", "relative_intensity": null, "raman_active": true, "kinetic_energy": "Na 70%, O 23%"}, {"frequency_cm-1": 87, "symmetry": "Bu (⊥ b)", "relative_intensity": 12, "raman_active": false, "kinetic_energy": "O 46%, Na 41%"}, {"frequency_cm-1": 89, "symmetry": "Au (∥ b)", "relative_intensity": 1, "raman_active": false, "kinetic_energy": "Na 61%, O 22%, N 18%"}, {"frequency_cm-1": 92, "symmetry": "Au (∥ b)", "relative_intensity": 0, "raman_active": false, "kinetic_energy": "Na 55%, O 26%, N 20%"}, {"frequency_cm-1": 96, "symmetry": "Ag", "relative_intensity": null, "raman_active": true, "kinetic_energy": "Na 47%, N 32%, O 22%"}, {"frequency_cm-1": 101, "symmetry": "Bg", "relative_intensity": null, "raman_active": true, "kinetic_energy": "N 36%, O 34%, Na 30%"}, {"frequency_cm-1": 115, "symmetry": "Ag", "relative_intensity": null, "raman_active": true, "kinetic_energy": "N 45%, O 28%, Na 27%"}, {"frequency_cm-1": 117, "symmetry": "Bg", "relative_intensity": null, "raman_active": true, "kinetic_energy": "Na 81%"}, {"frequency_cm-1": 121, "symmetry": "Bu (⊥ b)", "relative_intensity": 23, "raman_active": false, "kinetic_energy": "Na 56%, N 37%"}, {"frequency_cm-1": 129, "symmetry": "Ag", "relative_intensity": null, "raman_active": true, "kinetic_energy": "O 41%, N 32%, Na 27%", "motion": "shifts N₂O₂ groups"}, {"frequency_cm-1": 131, "symmetry": "Bg", "relative_intensity": null, "raman_active": true, "kinetic_energy": "Na 45%, O 36%, N 19%"}, {"frequency_cm-1": 131, "symmetry": "Bu (⊥ b)", "relative_intensity": 2, "raman_active": false, "kinetic_energy": "O 55%, Na 27%, N 18%", "motion": "turns N₂O₂ groups"}, {"frequency_cm-1": 134, "symmetry": "Au (∥ b)", "relative_intensity": 0, "raman_active": false, "kinetic_energy": "O 59%, N 28%", "motion": "shifts N₂O₂ groups"}, {"frequency_cm-1": 138, "symmetry": "Ag", "relative_intensity": null, "raman_active": true, "kinetic_energy": "Na 41%, N 39%, O 20%"}, {"frequency_cm-1": 154, "symmetry": "Bg", "relative_intensity": null, "raman_active": true, "kinetic_energy": "O 47%, N 29%, Na 24%", "motion": "turns N₂O₂ groups"}, {"frequency_cm-1": 162, "symmetry": "Bu (⊥ b)", "relative_intensity": 9, "raman_active": false, "kinetic_energy": "Na 38%, N 37%, O 25%"}, {"frequency_cm-1": 162, "symmetry": "Ag", "relative_intensity": null, "raman_active": true, "kinetic_energy": "Na 71%, N 22%"}, {"frequency_cm-1": 162, "symmetry": "Au (∥ b)", "relative_intensity": 1, "raman_active": false, "kinetic_energy": "N 44%, O 35%, Na 21%", "motion": "turns N₂O₂ groups"}, {"frequency_cm-1": 180, "symmetry": "Bg", "relative_intensity": null, "raman_active": true, "kinetic_energy": "N 35%, O 35%, Na 29%"}, {"frequency_cm-1": 182, "symmetry": "Bu (⊥ b)", "relative_intensity": 0, "raman_active": false, "kinetic_energy": "Na 47%, O 28%, N 26%"}, {"frequency_cm-1": 186, "symmetry": "Ag", "relative_intensity": null, "raman_active": true, "kinetic_energy": "Na 70%, O 25%"}, {"frequency_cm-1": 190, "symmetry": "Bg", "relative_intensity": null, "raman_active": true, "kinetic_energy": "Na 88%"}, {"frequency_cm-1": 191, "symmetry": "Au (∥ b)", "relative_intensity": 0, "raman_active": false, "kinetic_energy": "Na 87%"}, {"frequency_cm-1": 192, "symmetry": "Au (∥ b)", "relative_intensity": 10, "raman_active": false, "kinetic_energy": "O 73%, N 18%", "motion": "turns N₂O₂ groups"}, {"frequency_cm-1": 195, "symmetry": "Bg", "relative_intensity": null, "raman_active": true, "kinetic_energy": "N 67%, O 19%", "motion": "turns N₂O₂ groups"}, {"frequency_cm-1": 195, "symmetry": "Bu (⊥ b)", "relative_intensity": 5, "raman_active": false, "kinetic_energy": "Na 52%, O 26%, N 22%"}, {"frequency_cm-1": 198, "symmetry": "Ag", "relative_intensity": null, "raman_active": true, "kinetic_energy": "O 61%, Na 23%, N 16%", "motion": "turns N₂O₂ groups"}, {"frequency_cm-1": 208, "symmetry": "Bu (⊥ b)", "relative_intensity": 29, "raman_active": false, "kinetic_energy": "Na 59%, O 38%"}, {"frequency_cm-1": 210, "symmetry": "Ag", "relative_intensity": null, "raman_active": true, "kinetic_energy": "O 49%, Na 42%"}, {"frequency_cm-1": 211, "symmetry": "Au (∥ b)", "relative_intensity": 12, "raman_active": false, "kinetic_energy": "Na 39%, O 31%, N 30%"}, {"frequency_cm-1": 212, "symmetry": "Ag", "relative_intensity": null, "raman_active": true, "kinetic_energy": "Na 49%, O 42%"}, {"frequency_cm-1": 221, "symmetry": "Au (∥ b)", "relative_intensity": 31, "raman_active": false, "kinetic_energy": "Na 42%, O 38%, N 20%"}, {"frequency_cm-1": 224, "symmetry": "Bg", "relative_intensity": null, "raman_active": true, "kinetic_energy": "O 75%, Na 18%", "motion": "shifts N₂O₂ groups"}, {"frequency_cm-1": 225, "symmetry": "Bu (⊥ b)", "relative_intensity": 17, "raman_active": false, "kinetic_energy": "Na 81%, O 15%"}, {"frequency_cm-1": 233, "symmetry": "Bg", "relative_intensity": null, "raman_active": true, "kinetic_energy": "Na 69%, O 16%"}, {"frequency_cm-1": 237, "symmetry": "Bg", "relative_intensity": null, "raman_active": true, "kinetic_energy": "O 58%, Na 29%"}, {"frequency_cm-1": 238, "symmetry": "Bu (⊥ b)", "relative_intensity": 71, "raman_active": false, "kinetic_energy": "Na 51%, O 33%, N 15%"}, {"frequency_cm-1": 239, "symmetry": "Au (∥ b)", "relative_intensity": 4, "raman_active": false, "kinetic_energy": "Na 65%, O 23%"}, {"frequency_cm-1": 243, "symmetry": "Ag", "relative_intensity": null, "raman_active": true, "kinetic_energy": "Na 61%, O 30%"}, {"frequency_cm-1": 244, "symmetry": "Au (∥ b)", "relative_intensity": 36, "raman_active": false, "kinetic_energy": "Na 68%, O 22%"}, {"frequency_cm-1": 253, "symmetry": "Bg", "relative_intensity": null, "raman_active": true, "kinetic_energy": "Na 80%, O 17%"}, {"frequency_cm-1": 263, "symmetry": "Ag", "relative_intensity": null, "raman_active": true, "kinetic_energy": "Na 72%, O 17%"}, {"frequency_cm-1": 264, "symmetry": "Au (∥ b)", "relative_intensity": 0, "raman_active": false, "kinetic_energy": "Na 97%"}, {"frequency_cm-1": 266, "symmetry": "Bu (⊥ b)", "relative_intensity": 22, "raman_active": false, "kinetic_energy": "Na 60%, O 28%"}, {"frequency_cm-1": 275, "symmetry": "Bg", "relative_intensity": null, "raman_active": true, "kinetic_energy": "Na 90%"}, {"frequency_cm-1": 430, "symmetry": "Bu (⊥ b)", "relative_intensity": 0, "raman_active": false, "kinetic_energy": "O 93%", "motion": "bends N₂O₂ groups"}, {"frequency_cm-1": 432, "symmetry": "Ag", "relative_intensity": null, "raman_active": true, "kinetic_energy": "O 93%", "motion": "bends N₂O₂ groups"}, {"frequency_cm-1": 434, "symmetry": "Bg", "relative_intensity": null, "raman_active": true, "kinetic_energy": "O 93%", "motion": "bends N₂O₂ groups"}, {"frequency_cm-1": 435, "symmetry": "Au (∥ b)", "relative_intensity": 0, "raman_active": false, "kinetic_energy": "O 92%", "motion": "bends N₂O₂ groups"}, {"frequency_cm-1": 634, "symmetry": "Bu (⊥ b)", "relative_intensity": 0, "raman_active": false, "kinetic_energy": "N 81%, O 18%", "motion": "bends N₂O₂ groups"}, {"frequency_cm-1": 635, "symmetry": "Au (∥ b)", "relative_intensity": 0, "raman_active": false, "kinetic_energy": "N 82%, O 18%", "motion": "bends N₂O₂ groups"}, {"frequency_cm-1": 637, "symmetry": "Ag", "relative_intensity": null, "raman_active": true, "kinetic_energy": "N 82%, O 18%", "motion": "bends N₂O₂ groups"}, {"frequency_cm-1": 637, "symmetry": "Bg", "relative_intensity": null, "raman_active": true, "kinetic_energy": "N 81%, O 19%", "motion": "bends N₂O₂ groups"}, {"frequency_cm-1": 880, "symmetry": "Au (∥ b)", "relative_intensity": 95, "raman_active": false, "kinetic_energy": "O 59%, N 41%", "motion": "bends N₂O₂ groups"}, {"frequency_cm-1": 887, "symmetry": "Ag", "relative_intensity": null, "raman_active": true, "kinetic_energy": "O 59%, N 41%", "motion": "bends N₂O₂ groups"}, {"frequency_cm-1": 897, "symmetry": "Bg", "relative_intensity": null, "raman_active": true, "kinetic_energy": "O 59%, N 41%", "motion": "bends N₂O₂ groups"}, {"frequency_cm-1": 909, "symmetry": "Bu (⊥ b)", "relative_intensity": 51, "raman_active": false, "kinetic_energy": "O 56%, N 44%", "motion": "bends N₂O₂ groups"}, {"frequency_cm-1": 1082, "symmetry": "Au (∥ b)", "relative_intensity": 100, "raman_active": false, "kinetic_energy": "N 86%", "motion": "stretches N–O"}, {"frequency_cm-1": 1083, "symmetry": "Ag", "relative_intensity": null, "raman_active": true, "kinetic_energy": "N 83%, O 17%", "motion": "stretches N–O"}, {"frequency_cm-1": 1092, "symmetry": "Bg", "relative_intensity": null, "raman_active": true, "kinetic_energy": "N 84%, O 16%", "motion": "stretches N–O"}, {"frequency_cm-1": 1098, "symmetry": "Au (∥ b)", "relative_intensity": 13, "raman_active": false, "kinetic_energy": "O 50%, N 50%", "motion": "stretches N–O"}, {"frequency_cm-1": 1101, "symmetry": "Bg", "relative_intensity": null, "raman_active": true, "kinetic_energy": "O 50%, N 50%", "motion": "stretches N–O"}, {"frequency_cm-1": 1101, "symmetry": "Bu (⊥ b)", "relative_intensity": 69, "raman_active": false, "kinetic_energy": "N 55%, O 45%", "motion": "stretches N–O"}, {"frequency_cm-1": 1106, "symmetry": "Ag", "relative_intensity": null, "raman_active": true, "kinetic_energy": "N 52%, O 48%", "motion": "stretches N–O"}, {"frequency_cm-1": 1123, "symmetry": "Bu (⊥ b)", "relative_intensity": 55, "raman_active": false, "kinetic_energy": "N 76%, O 24%", "motion": "stretches N–O"}, {"frequency_cm-1": 1355, "symmetry": "Au (∥ b)", "relative_intensity": 24, "raman_active": false, "kinetic_energy": "N 99%", "motion": "stretches N–N"}, {"frequency_cm-1": 1356, "symmetry": "Bg", "relative_intensity": null, "raman_active": true, "kinetic_energy": "N 99%", "motion": "stretches N–N"}, {"frequency_cm-1": 1363, "symmetry": "Ag", "relative_intensity": null, "raman_active": true, "kinetic_energy": "N 99%", "motion": "stretches N–N"}, {"frequency_cm-1": 1367, "symmetry": "Bu (⊥ b)", "relative_intensity": 55, "raman_active": false, "kinetic_energy": "N 99%", "motion": "stretches N–N"}]}, "structure": {"cell": {"a": 5.087, "b": 9.138, "c": 6.034, "beta": 98.73}, "sites": [["Na", "4e", 0.1808, 0.0644, 0.2811], ["Na", "4e", 0.2886, 0.7487, 0.9356], ["N", "4e", 0.2837, 0.1715, 0.8435], ["N", "4e", 0.4043, 0.0716, 0.7528], ["O", "4e", 0.0271, 0.1526, 0.8626], ["O", "4e", 0.2704, 0.5495, 0.1783]], "relaxed_in": "r²SCAN", "starting_structure": "a calculated one from the Open Quantum Materials Database"}, "ground_state": {"method": "r²SCAN", "program": "dft", "energy_above_hull_meV_per_atom": 72, "magnetic_order": "none"}, "notes_on_the_results": {"notes": ["The second strongest line, at 880 cm⁻¹, is 95% as strong as the strongest, so a small error could make them change places.", "The Born charges, as means over directions and each element's atoms, are 1.10 for Na, 0.07 for N and −1.17 for O. A line's dipole needn't follow from the mean Born charges, since their principal values run from −0.89 to 1.49 for N and from −2.19 to −0.56 for O."]}, "run_times": {"this_property": ["r²SCAN DFPT Γ-point phonons, permittivity and Born charges with their ground state (24 atoms, 40 k-points, further k-points of its own for the field's response): 38 s on 16 vCPUs (AMD EPYC)."]}}